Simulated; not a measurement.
{"formula": "CeSn3", "space_group": "Pm-3m", "property": "the elastic constants, and the bulk, shear and Young's moduli", "method": {"name": "small strains, starting from the crystal as relaxed in rev-vdW-DF2", "program": "VASP 6.6.1", "run_in": "rev-vdW-DF2", "as_run": ["VASP strained the relaxed crystal, in rev-vdW-DF2."], "in_general": "The cell is strained slightly along each independent direction, its atoms are relaxed, and the elastic constants are read from the stresses, in the ground state's own method and magnetic order. The moduli are Hill's means for a dense polycrystal at 0 K. They say how a perfect crystal gives at first, and nothing of when it yields or breaks. Our DFT code, VASP or ABINIT gives the forces and stresses, and our own scripts fit the constants to them. Outside our DFT code they also relax the atoms, and they correct VASP's stress for its cutoff."}, "notes": ["VASP strained the relaxed crystal, in rev-vdW-DF2."], "values": {"bulk_modulus_in_GPa": 61, "shear_modulus_in_GPa": 34, "Young's_modulus_in_GPa": 87}, "structure": {"cell": {"a": 4.699}, "sites": [["Ce", "1a", 0, 0, 0], ["Sn", "3c", 0, 0.5, 0.5]], "relaxed_in": "rev-vdW-DF2", "starting_structure": "a measured one from the Crystallography Open Database"}, "notes_on_the_results": {"notes": ["Elastic constants in GPa (atoms relaxed under strains of about 2%): C₁₁ = 91.7, C₁₂ = 46.0, C₄₄ = 44.8.", "A polycrystal, by Hill's mean: bulk modulus 61.2 GPa, shear modulus 34.2 GPa, Young's modulus 86.5 GPa, Poisson's ratio 0.26."]}, "run_times": {"this_calculation": ["The learned potential PET-OMat, finite-difference Hessian to precondition DFT's relaxation, 3 runs (8 atoms): 1 s each on 4 vCPUs (AMD EPYC), summing to 3 s.", "VASP, rev-vdW-DF2 relaxation in a fixed cell for the elastic constants, 3 runs (8 atoms, 10×10×10 k-mesh, spin-polarised, 1 step): 5.1 to 14 min each on 16 vCPUs, summing to 32 min.", "Together these used 8.5 vCPU-hours."]}}